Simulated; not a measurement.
{"formula": "V3Ga", "space_group": "Pm-3n", "property": "relaxed structure and ground state", "method": {"name": "revPBE", "program": "dft", "in_general": "The crystal is relaxed with density functional theory in a plane-wave PAW code, using revPBE, a GGA functional, with spin. DFT starts from a learned potential's guess (PET-MAD or PET-OMat) where that lies near the starting structure, and from the starting structure too where the guess goes far. A few collinear magnetic orders are tried wherever a moment survives, and the relaxation keeps the starting symmetry unless such an order lowers it. All this is at 0 K, for perfectly ordered crystals, without zero-point energy, spin–orbit coupling, a Hubbard U or long-range dispersion forces."}, "caution": "Some of these results are doubtful; see the notes after them.", "values": {"volume_Å3_per_atom": 13.94, "density_g_per_cm3": 6.63, "formation_energy_eV_per_atom": -0.168, "band_gap_eV": 0.0, "magnetic_order": "ferromagnetic", "net_spin_moment_μB_per_formula_unit": 0.99, "largest_atomic_spin_moment_μB": 0.24}, "structure": {"cell": {"a": 4.814}, "sites": [["V", "6c", 0.25, 0, 0.5], ["Ga", "2a", 0, 0, 0]], "relaxed_in": "revPBE", "starting_structure": "a calculated one from the Materials Project", "before_relaxation": {"space_group": "Pm-3n", "cell": {"a": 4.764}, "sites": [["V", "6c", 0.25, 0, 0.5], ["Ga", "2a", 0, 0, 0]]}}, "notes_on_the_results": {"notes": ["Relaxed V₃Ga: space group Pm-3n, 8 atoms in the primitive cell, 13.94 Å³ per atom, 6.63 g/cm³", "Neighbours: V has 10 V (2 at 2.41 and 8 at 2.95 Å) and 4 Ga at 2.69 Å. Ga has 12 V at 2.69 Å [icosahedron].", "Formation energy: −0.168 eV per atom, from bcc V (space group Im-3m) and α-Ga (space group Cmce).", "Magnetism: undecided, since the lowest states are too close to rank with confidence. One has no moments, and the results here are for another, which is ferromagnetic, with a net moment of 0.99 μB per formula unit (μ₀M = 0.208 T). The moments within atomic spheres, whose radii are about 0.4 of each atom's shortest bond and so grow with it, are V 0.24 μB. DFT often gives a metal weak moments that the real one lacks, so these may not be real.", "This is the lowest state found from ten collinear starts. On the structure relaxed from parallel spins, rougher runs with fewer k-points give the states these energies in meV per V: parallel, 0; no moments, +1.5. With the full k-points, and relaxed only where that promised a gain, the best other state lies 2.5 meV per V higher.", "Band gap (revPBE): none, so it is a metal. The density of states at the Fermi level, averaged over about 0.1 eV, is 1.74 per eV per atom. Its spin polarisation is 1%, in favour of the minority spin."]}, "run_times": {"this_calculation": ["revPBE single point, 13 runs: from 3 s (8 atoms, 250 k-points, light settings) to 25 s (8 atoms, 250 k-points, spin-polarised, light settings) on 4 vCPUs (AMD EPYC), summing to 2.3 min.", "revPBE single point (16 atoms, 250 k-points, spin-polarised, light settings): 10 s on 16 vCPUs (AMD EPYC).", "revPBE relaxation (8 atoms, 500 k-points, spin-polarised, 5 steps): 8 s on 4 vCPUs (AMD EPYC).", "revPBE single point with band energies (8 atoms, 864 k-points, bands at 85 k-points, spin-polarised): 11 s on 4 vCPUs (AMD EPYC).", "Together these used 13 vCPU-minutes."]}}